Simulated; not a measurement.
{"series": "Core levels after a step on several surfaces: Hf(MeCp)₂Me(OMe) binds at X–H and loses OMe as MeOH", "what_changes": "the surface", "about": "These values are gathered from the members' own records, and the series may have further members that aren't given here. A pair of members is compared in the methods that have both. The methods disagree on it if two put it in opposite orders, each by more than any stated margin, and it's otherwise too close to tell if one is within that margin. Signs are counted likewise. A percentage is null where the mean size is within the margin. Agreement between methods doesn't show that they're right.", "quantities": [{"quantity": "Hf 4f7/2 binding energy from the clean face's vacuum level, in eV", "methods_and_checks": ["Plane-wave PAW DFT in VASP 6.6.1, as the difference of total energies with and without a core hole, corrected on a surface for the hole's periodic images. Each functional takes the same structure, which r²SCAN+rVV10 in our DFT code relaxed, mostly from a learned potential's proposal. Each element's binding energies are tied to one measured line, so the functionals' agreement on their size shows little, and it's their changes between members that test them. The runs have a frozen core, and on our test molecules r²SCAN's 2p shifts of Al, Si, P and S were on average 6 to 7% larger than all-electron PySCF's, by up to 0.6 eV, and some metals' were off by as large a share or more. A small shift whose initial- and final-state parts nearly cancel can be off by a larger one. A member with unlike atoms of an element gives the sort that its note names. Unless the quantity names an element, that atom can be of another element from one member to the next, as the one that binds comes first. Outside metals each face has its own zero, its vacuum level, so a change of binding energy between faces includes that of their potentials, and spectra wouldn't show it as it stands. Members can differ in their site and coverage, and their own records have the known errors."], "members": [{"member": "hydroxylated monoclinic HfO₂(-111), with 2.3 terminal OH and 2.3 bridging OH per nm²", "note": "4f7/2 of Hf in C13H17Hf, bonded to 11 C, and to O of the surface; its sort is unchecked against measurements", "r²SCAN": 20.58, "HSE06": 20.45, "PBEsol": 20.32}, {"member": "α-cristobalite SiO₂(101) with 4.9 single silanols per nm²", "note": "4f7/2 of Hf in C13H17Hf, bonded to 11 C, and to O of the surface; its sort is unchecked against measurements", "r²SCAN": 21.33, "HSE06": 21.2, "PBEsol": 21.08}], "agreement": {"margin": 0.1, "all methods": {"on_each_member's_sign": {"agree": 2, "disagree": 0}, "on_each_pair's_order": {"agree": 1, "disagree": 0}}, "HSE06 against r²SCAN": {"on_each_member's_sign": {"agree": 2, "disagree": 0}, "on_each_pair's_order": {"agree": 1, "disagree": 0}, "mean_difference": -0.13, "mean_absolute_difference_as_percent_of_the_mean_size": 0.6, "mean_absolute_difference_in_changes_between_members_as_percent_of_their_mean_size": 0.0}, "PBEsol against r²SCAN": {"on_each_member's_sign": {"agree": 2, "disagree": 0}, "on_each_pair's_order": {"agree": 1, "disagree": 0}, "mean_difference": -0.255, "mean_absolute_difference_as_percent_of_the_mean_size": 1.2, "mean_absolute_difference_in_changes_between_members_as_percent_of_their_mean_size": 1.3}}}, {"quantity": "C 1s binding energy from the clean face's vacuum level, in eV", "methods_and_checks": ["Plane-wave PAW DFT in VASP 6.6.1, as the difference of total energies with and without a core hole, corrected on a surface for the hole's periodic images. Each functional takes the same structure, which r²SCAN+rVV10 in our DFT code relaxed, mostly from a learned potential's proposal. Each element's binding energies are tied to one measured line, so the functionals' agreement on their size shows little, and it's their changes between members that test them. The runs have a frozen core, and on our test molecules r²SCAN's 2p shifts of Al, Si, P and S were on average 6 to 7% larger than all-electron PySCF's, by up to 0.6 eV, and some metals' were off by as large a share or more. A small shift whose initial- and final-state parts nearly cancel can be off by a larger one. A member with unlike atoms of an element gives the sort that its note names. Unless the quantity names an element, that atom can be of another element from one member to the next, as the one that binds comes first. Outside metals each face has its own zero, its vacuum level, so a change of binding energy between faces includes that of their potentials, and spectra wouldn't show it as it stands. Members can differ in their site and coverage, and their own records have the known errors."], "members": [{"member": "hydroxylated monoclinic HfO₂(-111), with 2.3 terminal OH and 2.3 bridging OH per nm²", "note": "1s of C in C13H17Hf, bonded to 3 H and Hf; its sort is unchecked against measurements", "r²SCAN": 288.07, "HSE06": 288.11, "PBEsol": 288.13}, {"member": "α-cristobalite SiO₂(101) with 4.9 single silanols per nm²", "note": "1s of C in C13H17Hf, bonded to H, 2 C and Hf; its sort is unchecked against measurements", "r²SCAN": 290.01, "HSE06": 290.1, "PBEsol": 290.07}], "agreement": {"margin": 0.1, "all methods": {"on_each_member's_sign": {"agree": 2, "disagree": 0}, "on_each_pair's_order": {"agree": 1, "disagree": 0}}, "HSE06 against r²SCAN": {"on_each_member's_sign": {"agree": 2, "disagree": 0}, "on_each_pair's_order": {"agree": 1, "disagree": 0}, "mean_difference": 0.065, "mean_absolute_difference_as_percent_of_the_mean_size": 0.0, "mean_absolute_difference_in_changes_between_members_as_percent_of_their_mean_size": 2.6}, "PBEsol against r²SCAN": {"on_each_member's_sign": {"agree": 2, "disagree": 0}, "on_each_pair's_order": {"agree": 1, "disagree": 0}, "mean_difference": 0.06, "mean_absolute_difference_as_percent_of_the_mean_size": 0.0, "mean_absolute_difference_in_changes_between_members_as_percent_of_their_mean_size": 0.0}}}, {"quantity": "shift from the substrate's own line, of a surface atom that the species has changed, in eV", "methods_and_checks": ["Plane-wave PAW DFT in VASP 6.6.1, as the difference of total energies with and without a core hole, corrected on a surface for the hole's periodic images. Each functional takes the same structure, which r²SCAN+rVV10 in our DFT code relaxed, mostly from a learned potential's proposal. Each element's binding energies are tied to one measured line, so the functionals' agreement on their size shows little, and it's their changes between members that test them. The runs have a frozen core, and on our test molecules r²SCAN's 2p shifts of Al, Si, P and S were on average 6 to 7% larger than all-electron PySCF's, by up to 0.6 eV, and some metals' were off by as large a share or more. A small shift whose initial- and final-state parts nearly cancel can be off by a larger one. A member with unlike atoms of an element gives the sort that its note names. Unless the quantity names an element, that atom can be of another element from one member to the next, as the one that binds comes first. Outside metals each face has its own zero, its vacuum level, so a change of binding energy between faces includes that of their potentials, and spectra wouldn't show it as it stands. Members can differ in their site and coverage, and their own records have the known errors."], "members": [{"member": "hydroxylated monoclinic HfO₂(-111), with 2.3 terminal OH and 2.3 bridging OH per nm²", "note": "1s of surface O bonded to Hf, and to Hf of the species; its sort is unchecked against measurements", "r²SCAN": -0.65, "HSE06": -0.73, "PBEsol": -0.63}, {"member": "α-cristobalite SiO₂(101) with 4.9 single silanols per nm²", "note": "1s of surface O bonded to Si, and to Hf of the species; its sort is unchecked against measurements", "r²SCAN": -1.53, "HSE06": -1.57, "PBEsol": -1.42}], "agreement": {"margin": 0.1, "all methods": {"on_each_member's_sign": {"agree": 2, "disagree": 0}, "on_each_pair's_order": {"agree": 1, "disagree": 0}}, "HSE06 against r²SCAN": {"on_each_member's_sign": {"agree": 2, "disagree": 0}, "on_each_pair's_order": {"agree": 1, "disagree": 0}, "mean_difference": -0.06, "mean_absolute_difference_as_percent_of_the_mean_size": 5.5, "mean_absolute_difference_in_changes_between_members_as_percent_of_their_mean_size": 4.5}, "PBEsol against r²SCAN": {"on_each_member's_sign": {"agree": 2, "disagree": 0}, "on_each_pair's_order": {"agree": 1, "disagree": 0}, "mean_difference": 0.065, "mean_absolute_difference_as_percent_of_the_mean_size": 6.0, "mean_absolute_difference_in_changes_between_members_as_percent_of_their_mean_size": 10.2}}}]}